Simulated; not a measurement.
{"formula": "Sr2Au6Al3", "space_group": "R-3c", "property": "optical response and colour of a metal", "method": {"name": "r²SCAN", "program": "dft", "known_error": "In our tests on 21 metals, its reflectance near 633 nm missed the measured one by 4 percentage points in the median, but by 19 to 28 in copper, TiN and AuAl₂, and in an earlier test by 38 in VN."}, "notes": ["The spectrum is that of independent particles, without local fields or spin–orbit coupling. The free electrons' damping isn't calculated, but taken as 0.1 eV. The transitions between bands are smeared by 0.1 eV, and their lifetimes, which would smooth peaks and dips, are left out.", "A reflectance is a flat surface's at normal incidence, and the colour is that of its mirror reflection in daylight. They and ε are means over polarisations. The film is free-standing and has that mean ε, and the sunlight is AM1.5G. The sphere is far smaller than the wavelength, and a value for a range is a mean over photon energy.", "r²SCAN puts the filled d bands of Au too high, so any transitions from them begin too low, in a true metal by some tenths of an eV.", "The lowest plasmon is taken as the first energy at which ε₁ rises through zero with an ε₂ under 2, or under 5 if that zero is sharp."], "structure": {"cell": {"a": 8.477, "c": 21.828}, "sites": [["Sr", "12c", 0, 0, 0.089], ["Au", "36f", 0.0213, 0.3748, 0.3482], ["Al", "18e", 0.1925, 0, 0.25]], "relaxed_in": "r²SCAN", "starting_structure": "a guess, made by putting other elements into another crystal's structure, and relaxing or resizing it with learned potentials"}, "values": {"unscreened_plasma_energy_of_free_electrons_eV": 3.58, "least_unscreened_plasma_energy_over_polarisations_eV": 3.21, "polarisation_of_plasmon_and_onset": "across c", "lowest_plasmon_eV": null, "interband_onset_eV": null, "reflectance_percent": {"450 nm": 52, "550 nm": 60, "633 nm": 62, "650 nm": 63}, "permittivity_at_633_nm": {"ε1": -8.0, "ε2": 16}, "interband_ε2": {"0.5 eV": 88, "0.75 eV": 56, "1 eV": 43, "1.25 eV": 34, "1.5 eV": 26, "2 eV": 15, "3 eV": 9.4, "5 eV": 5.1}, "plasmonic_quality_−ε1/ε2_at_633_nm": 0.51, "colour_CIELAB": {"L*": 82, "a*": -2, "b*": 7, "C*": 7}, "sunlight_absorbed_by_an_opaque_piece_percent": 36, "daylight_through_a_10_nm_film_percent": 29, "width_of_hyperbolic_range_eV": 0.0, "absorption_of_a_small_sphere_in_water_um2_per_um3": {"400 to 700 nm": 22, "700 to 1350 nm": 4.6}, "mean_interband_ε2_from_800_to_2500_nm": 46}, "ground_state": {"method": "r²SCAN", "program": "dft", "energy_above_hull_meV_per_atom": 0, "magnetic_order": "none"}, "notes_on_the_results": {"notes": ["The free electrons' plasma energy is 3.58 eV (3.7 across c and 3.2 along c). The plasmon is given for light polarised across c, where the crystal conducts best. That polarisation's ε₁ first rises through zero at 7.60 eV, but with an ε₂ of 2.3 that is too damped to count as a plasmon. With such a loss a zero counts only if its width is under a fifth of its energy, and this one's width is 2.45 eV. That polarisation has no plasmon up to 22 eV.", "For light polarised across c, the ε₂ of the transitions between bands is already over 1 at 0.3 eV, the lowest energy that is looked at, so no onset is given.", "At 633 nm, depending on the polarisation, it reflects 59% across c and 68% along c, a contrast of 8 points by the unrounded values.", "The absorption of a small sphere of it in water has no strong, clear peak between 0.5 and 5 eV, but rises to 91 μm² per μm³ by 5 eV. The sphere's plasmon needs ε₁ near −3.5 and a small ε₂.", "From 7.60 eV to 7.95 eV, ε₁ is negative for one polarisation and positive for another, and that is the widest of several such stretches. But to count as hyperbolic it has to be larger in size than ε₂ in both, and no such range is 0.05 eV wide. Within that stretch it comes nearest at 7.70 eV, where ε is 0.18 + 2.4i across c and −0.20 + 2.6i along c."]}, "run_times": {"this_property": ["r²SCAN single point with independent-particle optics (22 atoms, 5×5×5 k-mesh, 293 bands, k·p interpolation between the k-points): 45 s on 16 vCPUs (AMD EPYC)."]}}